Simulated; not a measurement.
{"film": "RuAl", "face": "RuAl(100)", "precursor": "RuO4", "co_reactants": ["Al(CH3CH(CH2)CH3)3"], "abbreviations": {"CH3CH(CH2)CH3": "isobutyl, C4H9"}, "about": "A calculated cycle of thermal atomic layer deposition (ALD), in growth on one face of the film itself, so it says nothing of nucleation on another material. Its values are calculated, and use a measurement only where they say so. The precursor and the process may never have been tried, and volatility wasn't calculated. * marks an adsorbed species, (g) a gas and (s) a solid. Formulas show which atoms are joined, and no multiple bonds.", "caveat": "In rev-vdW-DF2's tests of this slab with Cl, CO and an adatom, a finer k-mesh than the energies' moved an energy of adsorption by up to 0.02 eV (0.9%), a wider cell (where the site was the same) by 0.02 eV (0.9%), and more held layers by 0.02 eV (1.2%), where the percentages are of those energies' mean size.", "series": ["Thermal ALD on RuAl(100) with Al(CH3CH(CH2)CH3)3, in which the metal's precursor changes", "Thermal ALD on RuAl(100) from RuO4, in which the co-reactant changes", "Thermal ALD from RuO4 and Al(CH3CH(CH2)CH3)3, in which the film or its face changes"], "conditions": "RuO4 at 10 Pa for 2 s, then Al(CH3CH(CH2)CH3)3 at 100 Pa for 10 s, each followed by 5 s in vacuum.", "method": {"slab": "The slab was cut from the crystal at rev-vdW-DF2's lattice (a = 2.993 Å), and is 8.8 Å thick, with its lowest 57% of atoms held and Al outermost. In rev-vdW-DF2 it had the lowest surface energy of 8 endings of 5 low-index faces that aren't polar, each in its smallest cell, at chemical potentials midway between those of the film's equilibria with its two neighbouring solids.", "dft": "Plane-wave PAW DFT in our DFT code. Each adsorbed fragment and each step was calculated alone on a slab about 11 to 14 Å wide. Learned potentials proposed poses and paths, and rev-vdW-DF2 gave the structures and the adsorbates' harmonic vibrations. r²SCAN+rVV10, optB88-vdW and RPBE are single points on those. optB88-vdW is close kin to rev-vdW-DF2, so their agreement shows little. RPBE has no dispersion, and can leave a molecule unbound on those structures, which acts as a false barrier to its landing, so its kinetics means little for bulky precursors.", "network": "The steps were listed by rule: the loss of each ligand, the scissions of small fragments, chosen transfers of H and of ligands, and the ways to volatile products. A step outside that list may be faster. A metal complex or silane that any of our cycles doses is taken only in the pose in which it lands, even where a step makes it on the face. Some have a form that is lower by 0.2 to about 2 eV, so such a step can be far too slow. A larger ligand breaks down only by the one or two routes that a rough search with the learned potential PET-MAD found easiest, and takes H in one order. That choice matters: for one Ru precursor, adding other cycles' carbon fragments cut the growth 7 to 600 times, and the precursor's own deposition thousands of times. The co-reactant by itself runs on all this cycle's steps, which depend on the precursor's ligands, so its own deposit, and whether growth counts as self-limited, can differ greatly between cycles on one face.", "rates": "Harmonic transition-state theory, on the adsorbates' own modes less a saddle's lowest, with those under 50 cm⁻¹ raised to that, and ideal gases with their full entropy. There's no tunnelling, and equivalent paths count once. Diffusion and a molecule's landing in its adsorbed state are assumed to have no barrier. An atom joins or leaves a solid, with no barrier, as a bare adatom. On a flat face a lone one usually lies well above the solid, so the last ligand may leave more easily at a real step or island. A metal atom can also do so with one of the face's O, as at a kink, and in a further run with one halogen. Either can give etching, which may or may not be real. Where DFT's layers of a compound film's own elements, or of Al or Zn, gather into islands, atoms also pass straight between those and the solids, which can speed etching as well as growth, though a step's values are a lone adatom's. Other atoms first have to leave theirs.", "simulation": "Our own mean-field rate equations, with 15 sites a nm² and nothing fitted to measurements, ran from the clean face for up to 100 cycles. Residues can go on building up for thousands, so even a growth that isn't marked as still changing may later fall, or stop. By-products never return, one with a metal, Si or B but no C or H leaves no faster than its vapour pressure in that functional allows (where it isn't also a reactant, and the calculated solids and 100 Pa of O2 can make it up; RPBE's is often many powers of ten above the others', and can give false etching), and the face keeps its structure. In a cycle, residues stay on top and block the face, and a solid that their chemical potentials favour is only noted. The precursor was also run by itself, on the steps that all its cycles on this face share, and once more with its metal's carbides, nitrides, oxides and phosphides free to grow and one atomic layer of the film within reach. Any carbon of its own can also become graphite, with no barrier, in a third such run, and in no other. In those three its own O, and its N except on a nitride, are crowded as its other fragments are. No other solid has a surface of its own, so the model can miss the growth of an oxide that ends a real window. The cycles ended sooner only where they repeated exactly, or were very slow to integrate. Any others are marked as still changing if their deposit varied by over 5% plus 0.005 atoms a nm² in the last 30, unless they swing. A swing's mean can depend on the time steps. The metal and each calculated compound of the film's two elements can grow, with no barrier to nucleation or to mixing, though a bare metal atom reaches a compound only through its pure solid, and one atomic layer of the earlier film can react in each cycle, or in the whole of a reactant's run by itself. Many windows rest on that depth. Bare foreign adatoms that are under 1e-20 a site name no solid, unless the face also holds islands of them, or bare carbon chains.", "crowding": "A fragment's binding weakens as in DFT's layers of it, or of one with the same two or more atoms other than H, and steeply beyond the densest, which a small cell can make too sharp for a large ligand. Any other, and NH3, is raised by the layer's spreading pressure times its van der Waals footprint, and if it's volatile by at most its binding. Any attraction in DFT's layers is left out, unless single atoms gather into islands. A gas with a calculated vapour pressure counts as volatile above 1e-4 Pa, a sharp switch that can itself start or stop the growth. Only this cycle's own layers lend their curves, so another cycle on this face may crowd the same fragment differently. A molecule that may lie on top of the layer takes almost no room, so one that evaporates slowly can pile up past a layer. A metal complex's saddle is raised as its reactants are, and any other by the mean of its two sides. There are no hydrogen bonds between unlike species, so NH3 and H2O are hindered too much. In 5678 of our rev-vdW-DF2 calculations of a fragment or a saddle in a layer of another, made after this rule was chosen, the mean rise was 0.52 eV, and 0.80 eV by this rule, whose mean error was 0.50 eV (77% of the rises' mean size). 40% of those layers were of O, CO, Cl or F, and 75% on pure metals. A full layer can jam, since a step's products need their whole size in it, which can give a false lack of growth. Growth can be very sensitive to those sizes: making one residue 7% smaller cut one cycle's a hundredfold, and giving fragments that differ only in H their own sizes, in place of one, moved some onsets by over 200 K, in several functionals alike. The model also assumes that H crowds only H, that bare metal atoms crowd only each other, that a co-reactant's own O, N, halogen, Si, B, Al or Zn species crowd only each other (but for O beside a halide or oxide precursor), and that all the rest crowd each other. In DFT's layers those groups do crowd each other. The assumption stands in for a real layer's defects and for reactions on top of it, so the groups' amounts can add up to more than a real face holds. One further run has a single group. Where a layer was calculated in two cells, and its lone fragment binds more strongly in the wider one than in the narrower, that gain is left out, as is any smaller repulsion."}, "checks_against_measurements": ["This model missed our pass mark against published processes (70% of each outcome right, and temperatures within 50 K, better than guessing their median and 75% in order). So did an earlier version, whose cases guided its changes. It ran at its own doses, on flat faces, and is fitted to no case, but wasn't built blind to any. Growth counted, self-limited or not, at any temperature that the paper tried, unless one foreign solid stayed favoured. The figures are rev-vdW-DF2's. Its new cases are too few for a pass. Of 6 processes that grew the metal, it grew it in 3, but all of those are just old cases with one more dose. In 6 that grew an oxide or a nitride, it grew no metal, but nothing else either. For 7 precursors, its temperatures of decomposition were a mean 219 K from the published ones (42% of the absolute temperature; +162 K with its sign), or 120 K (23%; +40 K) if their carbon can become graphite, against 85 K for guessing their median. Many of the published ones are only upper bounds, and one is disputed. On the old cases, which are no test of the changes, it grew the metal in 19 of the 24 that did (RPBE in 4, and rev-vdW-DF2 in 2 if every adsorbate crowds every other), and wrongly in 3 of the 11 that didn't. It was off by 78 K (16%; +58 K) in 18 lowest reported temperatures of growth, against 47 K for guessing, and by 267 K (50%; +255 K) in 8 of decomposition, or 126 K (24%; +37 K) with graphite, against 86 K. Temperatures outside 50 to 650 °C count as those ends, and without graphite 9 of the 15 precursors didn't decompose below 650 °C. Most of the processes that grew the metal burn the ligands of Ru, Rh or Ir, and none confirms the model's growth from a chloride, or of a silicide or an aluminide.", "Against the tabulated enthalpies of 26 whole reactions of 12 precursors (halides, carbonyls and RuO₄), for each molecule of precursor, the mean absolute error was 1.57 eV (47% of the mean size) in rev-vdW-DF2, 1.59 (47%) in r²SCAN+rVV10, 1.94 (57%) in optB88-vdW and 1.76 (52%) in RPBE. Every one was too far uphill in every method, so the methods' spread doesn't show this error. VASP repeated three of them in all but RPBE, and was a further 0.05 to 0.36 eV uphill (2% to 13% of the error). In rev-vdW-DF2, 93 differences between them of over 0.3 eV (5.1 on average) were 15% off, and 95% had the right sign. So rev-vdW-DF2 missed our pass mark (0.5 eV and 15%). For 3 that burn two precursors' ligands, the mean absolute error was 5.53 eV (8.9% of the mean size) in rev-vdW-DF2, 4.46 (7.1%) in r²SCAN+rVV10, 5.67 (9.1%) in optB88-vdW and 4.88 (7.8%) in RPBE. So rev-vdW-DF2 missed our pass mark (the same).", "Against 15 barriers of small molecules on Ru, Rh, Ir and NiAl, derived from measurements (three are those of functionals that match molecular beams, one of them RPBE), the mean absolute error was 0.41 eV (46% of the mean size) in rev-vdW-DF2, 0.50 (55%) in r²SCAN+rVV10, 0.35 (39%) in optB88-vdW and 0.16 (18%) in RPBE. On average rev-vdW-DF2 put the 7 from the gas 0.56 eV (77%) too low, the 5 splittings on the surface 0.29 eV (31%) too low and the 3 recombinations 0.28 eV (22%) too high. In rev-vdW-DF2, 29 differences between them of over 0.2 eV (0.87 on average) were 58% off, and 86% had the right sign. So rev-vdW-DF2 missed our pass mark (0.2 eV and 25%, with differences under 50% off and 85% right in sign). RPBE met it. Trends between faces are barely tested. No measured case had a halogen, a precursor or a large ligand, or was on Mo or a silicide.", "Against 9 binding energies of H, O and small molecules on Ru, Rh and Ir, derived from measurements, the mean absolute error was 0.33 eV (29% of the mean size) in rev-vdW-DF2, 0.49 (43%) in r²SCAN+rVV10, 0.33 (29%) in optB88-vdW and 0.29 (25%) in RPBE. In rev-vdW-DF2, all of them were too strong. RPBE's error is mostly that of NH₃ and two alkanes, which it binds too weakly or not at all. In rev-vdW-DF2, 7 differences between them of over 0.2 eV (0.61 on average) were 25% off, and 100% had the right sign. So rev-vdW-DF2 missed our pass mark (0.2 eV and 25%, with differences under 50% off and 85% right in sign). Trends between faces are barely tested. No measured case had a halogen, a precursor or a large ligand, or was on Mo or a compound."], "this_network": {"fragments": 63, "steps": {"with a saddle": 88, "with no saddle on their lowest proposed path": 1, "with an estimated top": 3}, "layers": 13}, "how_steps_are_given": "Each functional's list is the reaction energy and the barrier (electronic, in eV), and log10 of the rate constant per second at 200, 300 and 400 °C. All are for the bare face, and count from reactants that lie apart, so crowding changes them. A rate is the constant times each reactant's coverage, and a landing's is for one site at its dose's pressure. The bonds and the prefactor are rev-vdW-DF2's, and the prefactor goes with the electronic barrier at 300 °C. The lists of fastest steps rank only scissions, chosen transfers and desorption, and not additions or most other reverse steps, which may be faster.", "cycle": {"simulation": "rev-vdW-DF2's at 400 °C", "outcome": "no growth of RuAl, with solid Al2O3 favoured; the co-reactant by itself, from the clean face, goes on depositing its own metal", "route": "A closed route for one unit of film, which doesn't run at any useful rate. It's pieced together from the commonest steps in any of that simulation's cycles, with a preference for taking up a co-reactant and for ordinary by-products.", "net": {"reaction": "Al(CH3CH(CH2)CH3)3(g) + RuO4(g) → RuAl(s) + 3/2 CH3CH(CH3)CH3(g) + 3/2 CH3C(CH2)CH3(g) + 2 O2(g)", "electronic energy, and free energy at 200, 300 and 400 °C with each gas at 1 bar, in eV": {"rev-vdW-DF2": [2.01, -0.26, -0.71, -1.15], "r²SCAN+rVV10": [1.36, -0.91, -1.36, -1.8], "optB88-vdW": [2.33, 0.06, -0.39, -0.84], "RPBE": [1.61, -0.66, -1.11, -1.55]}, "agreement": "The functionals agree on the sign at 300 °C, where they differ by up to 0.97 eV, or 109% of its mean size.", "by_other_methods": {"about": "Enthalpy at 298 K, partly from measurement. The gases and the solid's free atoms are in each method, in Gaussians, with rev-vdW-DF2's vibrations. The atoms condense by their elements' measured enthalpies of sublimation (CRC Handbook, 2000), and a compound forms from its elements in rev-vdW-DF2. It has no spin–orbit coupling, whose lowering of a heavy atom would put deposition further downhill. No rate or simulation uses it. Against the tabulated enthalpies of 12 reductions of gaseous halides and oxides by H₂, the mean absolute error was 0.46 eV (20% of the mean size) in ωB97M-V, 0.55 (23%) in ωB97M(2) and 0.35 (15%) in CCSD(T). So ωB97M-V missed our pass mark (0.5 eV and 15%). On the 26 reactions by which the slabs' methods were checked, the mean absolute error was 0.72 eV (21% of the mean size) in ωB97M-V, 0.85 (25%) in ωB97M(2) and 0.32 (9.4%) in CCSD(T). On the 3 that burn ligands, the mean absolute error was 1.68 eV (2.7% of the mean size) in ωB97M-V, 1.68 (2.7%) in ωB97M(2) and 0.32 (2.1%) in CCSD(T) (on the 1 that gave a value). No scored case had Rh or Ir.", "enthalpy_at_25_°C_eV": {"CCSD(T)": 0.85, "ωB97M-V": -0.9, "ωB97M(2)": 1.4}}}, "doses": [{"dose": "RuO4", "sum": "RuO4(g) → Ru(s) + 4 O*", "steps": [{"step": "RuO4(g) → RuO4*", "rev-vdW-DF2": [-7.87, 0.0, 3.8, 3.8, 3.7], "r²SCAN+rVV10": [-8.28, 0.0, 3.8, 3.8, 3.7], "optB88-vdW": [-8.34, 0.0, 3.8, 3.8, 3.7], "RPBE": [-6.24, 0.0, 3.8, 3.8, 3.7]}, {"step": "RuO4* → RuO3* + O*", "rev-vdW-DF2": [-0.16, 0.74, 5.5, 6.9, 7.9], "r²SCAN+rVV10": [-0.05, 0.77, 5.3, 6.7, 7.7], "optB88-vdW": [-0.08, 0.76, 5.3, 6.7, 7.7], "RPBE": [-0.36, 0.73, 5.7, 7.0, 8.0], "bonds_at_the_saddle": "Ru–O 3.14 Å", "log10_prefactor": 13.4}, {"step": "RuO3* → RuO2* + O*", "rev-vdW-DF2": [-0.87, 0.32, 9.9, 10.4, 10.9], "r²SCAN+rVV10": [-1.06, 0.31, 9.9, 10.5, 10.9], "optB88-vdW": [-0.94, 0.31, 10.0, 10.6, 11.0], "RPBE": [-1.14, 0.32, 9.9, 10.5, 10.9], "bonds_at_the_saddle": "Ru–O 2.69 Å", "log10_prefactor": 13.3}, {"step": "RuO2* → RuO* + O*", "note": "Its top isn't a converged saddle, but is held where a learned potential's was.", "rev-vdW-DF2": [0.04, 0.55, 6.6, 7.6, 8.3], "r²SCAN+rVV10": [0.44, 0.9, 2.8, 4.4, 5.6], "optB88-vdW": [-0.05, 0.47, 7.4, 8.3, 8.9], "RPBE": [0.15, 0.71, 4.8, 6.2, 7.1], "log10_prefactor": 12.4}, {"step": "RuO* → Ru(s) + O*, as at a kink, with no saddle by assumption", "reaction_energy_eV": {"rev-vdW-DF2": -1.97, "r²SCAN+rVV10": -2.04, "optB88-vdW": -1.88, "RPBE": -1.68}}]}, {"dose": "Al(CH3CH(CH2)CH3)3", "sum": "Ru(s) + Al(CH3CH(CH2)CH3)3(g) + 4 O* → RuAl(s) + 3/2 CH3CH(CH3)CH3(g) + 3/2 CH3C(CH2)CH3(g) + 2 O2(g)", "steps": [{"step": "Al(CH3CH(CH2)CH3)3(g) → Al(CH3CH(CH2)CH3)3*", "rev-vdW-DF2": [-1.69, 0.0, 4.8, 4.7, 4.7], "r²SCAN+rVV10": [-1.83, 0.0, 4.8, 4.7, 4.7], "optB88-vdW": [-1.78, 0.0, 4.8, 4.7, 4.7], "RPBE": [0.21, 0.21, -4.2, -3.7, -3.3]}, {"step": "Al(CH3CH(CH2)CH3)3* → Al(CH3CH(CH2)CH3)2* + CH3CH(CH2)CH3*", "rev-vdW-DF2": [0.1, 0.71, 5.9, 7.3, 8.2], "r²SCAN+rVV10": [0.26, 1.01, 2.8, 4.7, 6.0], "optB88-vdW": [0.06, 0.62, 6.9, 8.1, 8.9], "RPBE": [-0.19, 0.34, 9.9, 10.5, 11.0], "bonds_at_the_saddle": "Al–C 3.27 Å", "log10_prefactor": 13.5}, {"step": "Al(CH3CH(CH2)CH3)2* → Al(CH3CH(CH2)CH3)* + CH3CH(CH2)CH3*", "rev-vdW-DF2": [0.31, 0.6, 6.8, 7.9, 8.7], "r²SCAN+rVV10": [0.58, 0.89, 3.7, 5.4, 6.5], "optB88-vdW": [0.34, 0.56, 7.3, 8.3, 9.0], "RPBE": [0.12, 0.57, 7.2, 8.2, 8.9], "bonds_at_the_saddle": "Al–C 3.29 Å", "log10_prefactor": 13.2}, {"step": "CH3CH(CH2)CH3* → CH3C(CH2)CH3* + H*", "times": "3/2", "rev-vdW-DF2": [0.45, 0.93, 4.1, 5.7, 6.8], "r²SCAN+rVV10": [0.73, 1.0, 3.4, 5.1, 6.3], "optB88-vdW": [0.37, 0.91, 4.3, 5.8, 6.9], "RPBE": [0.59, 0.98, 3.5, 5.2, 6.4], "bonds_at_the_saddle": "C–H 2.07 Å", "log10_prefactor": 13.8}, {"step": "Al(CH3CH(CH2)CH3)* + H* → Al* + CH3CH(CH3)CH3*", "rev-vdW-DF2": [-0.37, 1.33, -0.9, 1.6, 3.4], "r²SCAN+rVV10": [-0.43, 1.31, -0.6, 1.8, 3.6], "optB88-vdW": [-0.36, 1.4, -1.6, 1.0, 2.9], "RPBE": [-0.58, 1.26, -0.1, 2.2, 3.9], "bonds_at_the_saddle": "Al–C 2.40 Å, C–H 1.53 Å", "log10_prefactor": 13.3}, {"step": "CH3CH(CH2)CH3* + H* → CH3CH(CH3)CH3*", "times": "1/2", "rev-vdW-DF2": [-0.11, 1.35, -1.5, 1.0, 2.7], "r²SCAN+rVV10": [-0.34, 1.16, 0.5, 2.6, 4.2], "optB88-vdW": [-0.03, 1.51, -3.3, -0.5, 1.5], "RPBE": [-0.25, 1.49, -3.0, -0.3, 1.7], "bonds_at_the_saddle": "C–H 1.53 Å", "log10_prefactor": 12.8}, {"step": "CH3CH(CH3)CH3* → CH3CH(CH3)CH3(g)", "times": "3/2", "rev-vdW-DF2": [0.37, 0.37, 11.6, 12.1, 12.4], "r²SCAN+rVV10": [0.38, 0.38, 11.5, 12.0, 12.3], "optB88-vdW": [0.44, 0.44, 10.7, 11.4, 11.8], "RPBE": [-0.13, 0.0, 13.0, 13.1, 13.1], "log10_prefactor": 15.3}, {"step": "CH3C(CH2)CH3* → CH3C(CH2)CH3(g)", "times": "3/2", "rev-vdW-DF2": [0.82, 0.82, 8.7, 10.2, 11.2], "r²SCAN+rVV10": [0.66, 0.66, 10.5, 11.6, 12.4], "optB88-vdW": [0.92, 0.92, 7.6, 9.3, 10.5], "RPBE": [0.01, 0.01, 13.0, 13.1, 13.1], "log10_prefactor": 17.4}, {"step": "Ru(s) + Al* → RuAl(s)", "reaction_energy_eV": {"rev-vdW-DF2": -2.03, "r²SCAN+rVV10": -2.45, "optB88-vdW": -1.98, "RPBE": -2.0}}, {"step": "2 O* → O2*, with no saddle by assumption", "times": "2", "note": "Many starts of O2* fell apart as they relaxed on the learned potential PET-MAD, so the simulation lets it split and rejoin with no saddle, beside any path that has one. DFT didn't test that.", "reaction_energy_eV": {"rev-vdW-DF2": 3.64, "r²SCAN+rVV10": 3.68, "optB88-vdW": 3.77, "RPBE": 3.48}}, {"step": "O2* → O2(g)", "times": "2", "rev-vdW-DF2": [3.43, 3.43, -19.9, -13.7, -9.3], "r²SCAN+rVV10": [3.19, 3.19, -17.4, -11.6, -7.6], "optB88-vdW": [3.6, 3.6, -21.8, -15.2, -10.7], "RPBE": [2.89, 2.89, -14.2, -8.9, -5.3], "log10_prefactor": 16.4}]}]}, "competing_reactions": {"fastest_steps_of_each_reactant_and_ligand": {"RuO4*": [{"step": "RuO4* → RuO3* + O*", "values": "as above"}, {"step": "RuO4* → RuO4(g)", "rev-vdW-DF2": [7.87, 7.87, -65.1, -50.6, -40.4], "r²SCAN+rVV10": [8.28, 8.28, -69.4, -54.2, -43.5], "optB88-vdW": [8.34, 8.34, -70.1, -54.7, -43.9], "RPBE": [6.24, 6.24, -47.7, -36.2, -28.2], "log10_prefactor": 18.7}], "Al(CH3CH(CH2)CH3)3*": [{"step": "Al(CH3CH(CH2)CH3)3* → Al(CH3CH(CH2)CH3)2* + CH3CH(CH2)CH3*", "values": "as above"}, {"step": "Al(CH3CH(CH2)CH3)3* → Al(CH3CH(CH2)CH3)3(g)", "rev-vdW-DF2": [1.69, 1.69, 1.8, 4.8, 6.9], "r²SCAN+rVV10": [1.83, 1.83, 0.3, 3.6, 5.9], "optB88-vdW": [1.78, 1.78, 0.9, 4.1, 6.3], "RPBE": [-0.21, 0.0, 13.0, 13.1, 13.1], "log10_prefactor": 19.7}], "CH3CH(CH2)CH3*": [{"step": "CH3CH(CH2)CH3* → CH3C(CH2)CH3* + H*", "values": "as above"}]}, "the_precursor_alone": {"about": "One dose and purge of the precursor on the clean face at 400 °C, in rev-vdW-DF2's simulation.", "gases_given_off_less_taken_up_per_nm2": {"RuO4(g)": -5.8, "RuO3(g)": 0.018}, "left_on_each_nm2": {"O*": 23, "AlO*": 0.58}, "one_of_its_routes": "RuO4(g) → Ru(s) + 4 O*", "steps": [{"step": "RuO4(g) → RuO4*", "values": "as above"}, {"step": "RuO4* → RuO3* + O*", "values": "as above"}, {"step": "RuO3* → RuO2* + O*", "values": "as above"}, {"step": "RuO2* → RuO* + O*", "values": "as above"}, {"step": "RuO* → Ru(s) + O*, as at a kink, with no saddle by assumption", "values": "as above"}]}, "by_thermodynamics": {"about": "Each reactant's most favourable overall reaction by itself or with the film, whatever its rate, among the calculated solids and this network's gases, by rev-vdW-DF2's free energy at 300 °C.", "RuO4": {"reaction": "8/3 RuAl(s) + RuO4(g) → 4/3 Al2O3(s) + 11/3 Ru(s)", "electronic energy, and free energy at 200, 300 and 400 °C with each gas at 1 bar, in eV": {"rev-vdW-DF2": [-14.75, -13.43, -13.17, -12.92], "r²SCAN+rVV10": [-15.98, -14.67, -14.41, -14.16], "optB88-vdW": [-15.32, -14.0, -13.75, -13.49], "RPBE": [-11.59, -10.28, -10.02, -9.76]}, "agreement": "The functionals agree on the sign at 300 °C, where they differ by up to 4.39 eV, or 34% of its mean size."}, "Al(CH3CH(CH2)CH3)3": {"reaction": "2 RuAl(s) + Al(CH3CH(CH2)CH3)3(g) → Ru2Al3(s) + 21/4 C(s) + 27/4 CH4(g)", "electronic energy, and free energy at 200, 300 and 400 °C with each gas at 1 bar, in eV": {"rev-vdW-DF2": [-3.47, -7.3, -8.0, -8.69], "r²SCAN+rVV10": [-3.66, -7.48, -8.19, -8.87], "optB88-vdW": [-3.37, -7.19, -7.9, -8.58], "RPBE": [-3.77, -7.59, -8.3, -8.98]}, "agreement": "The functionals agree on the sign at 300 °C, where they differ by up to 0.40 eV, or 5% of its mean size."}}, "decomposition_in_the_gas": {"method": "Single points in Gaussian bases in our DFT code, on PBE0-D3(BJ) structures, for the single steps that a search with the learned potential OrbMol-v2 found likeliest. Saddles have transition-state theory's rates, and bonds that break without one a ceiling, from rejoining at every collision. The rates are for 10 Pa of the vapour in 100 Pa of N2, and are forward ones alone, so less is lost where the products rejoin. Surfaces, chains and routes of several steps aren't counted, and can be far faster. Against 5 measured rates of silanes' and aluminium alkyls' eliminations at high pressure, the rates were off by a mean factor of 18.1 in ωB97M-V, 19.8 in PBE0-D3(BJ) and 86.0 in r²SCAN-D4. As free-energy barriers, in ωB97M-V, 8 differences between them of over 0.2 eV (0.68 on average) were 29% off, and 100% had the right sign. So ωB97M-V missed our pass mark (tenfold, with differences under 50% off and 85% right in sign). No transition metal's rate was checked, nor the slowing at low pressure. These rates aren't in the simulation.", "RuO4": {"fastest_at_400_°C": "RuO4 → RuO3 + O", "doubts": ["Some of these results are doubtful; see the notes after them."], "log10 of a ceiling on the calculated channels' forward rate per second at 200, 300 and 400 °C": {"ωB97M-V": [-20.2, -14.3, -10.3], "PBE0-D3(BJ)": [-25.2, -18.4, -13.7], "r²SCAN-D4": [-33.4, -25.1, -19.3], "ωB97M(2)": [-27.5, -20.3, -15.3], "CCSD(T)": [-25.0, -18.2, -13.6]}, "notes_on_the_results": {"doubts": ["The total lacks RuO4 → RuO2 + O2, which has no rate but may be faster."]}}, "Al(CH3CH(CH2)CH3)3": {"fastest_at_400_°C": "Al(CH3CH(CH2)CH3)3 → AlH(CH3CH(CH2)CH3)2 + CH3C(CH2)CH3", "doubts": ["Some of these results are doubtful; see the notes after them."], "log10 of the calculated channels' forward rate per second at 200, 300 and 400 °C": {"ωB97M-V": [1.4, 3.6, 5.1], "PBE0-D3(BJ)": [2.2, 4.3, 5.7], "r²SCAN-D4": [3.6, 5.4, 6.4], "ωB97M(2)": [1.1, 3.3, 4.9], "CCSD(T)": [1.1, 3.3, 4.9]}, "notes_on_the_results": {"doubts": ["This molecule is one of the check's. At 140 °C and high pressure, ωB97M-V's rate for single molecules is 280 times too fast."]}}}}, "simulated_growth": {"about": "Simulated every 25 °C. Growth is the metal's atoms a nm² in the last cycle, and counts from 0.15. It's unlimited, as in chemical vapour deposition, if it's over 30 or if a dose of the precursor by itself still deposits over a quarter as much after 200 to 1,900 s of it, on the shared steps, which lack any traps or routes that this cycle's add. That deposit may then still be changing, by tenfold or more. What one reactant deposits otherwise is named at about that share, and etching is a net loss of the metal. Such rates assume an endless supply of gas. Self-limited growth needn't be saturated, since the cycle may clear the residues that stop a reactant by itself. A window is where growth is self-limited, the metal's share of the deposit is within 9 at.% of the film's, the precursor doesn't go on depositing with its residues, and no foreign solid is named. One is named only if it's favoured at the end of every dose (in unlimited growth, of the precursor's), among the elements and the incomplete set of compounds, nearly all binary, that were calculated. The face also has to hold over one atom a nm² of each of its foreign elements, even if only in whole ligands, so a solid may be favoured within a window too. Of several, the one that gains most for each of its atoms is named, though another may be more stable. All four functionals put every checked deposition from a halide, a carbonyl or RuO4 too far uphill, by about half of its enthalpy's mean size, so a lack of growth, or etching, may be false even where they agree.", "doubt": "Near or below the simulated amounts of O*, DFT's layers rebuild the face or react, so their saturation is unsure, and a real face may go on reacting.", "rev-vdW-DF2": {"outcomes": {"50 to 650 °C": "no growth of RuAl, with solid Al2O3 favoured; the co-reactant by itself, from the clean face, goes on depositing its own metal"}, "°C": [100, 150, 200, 250, 300, 350, 400], "Ru in a cycle": [0, 0, 0, 0, 0, 0, 0], "Al in a cycle": [0, 0, 0, 0, -0.0099, -0.013, 0], "Ru from the precursor alone": [0, 0, 0, 0, 0, 0.013, 0], "atoms from Al(CH3CH(CH2)CH3)3 alone, in one dose after a long exposure of the clean face": [26, 740, 12000, 110000, 710000, 3500000, 6800000], "still_changing_in_the_last_cycle": "325 to 350 °C", "where_the_film_loses_almost_only_Al,_which_can't_last": "375 °C", "at_400_°C_where_the_cycles_give_no_growth": {"left_on_each_nm2": {"O*": 23, "AlO*": 5.5}, "most_limiting_step": "The face is still slowly filling with O, of which the doses remove less than they bring."}}, "r²SCAN+rVV10": {"outcomes": {"50 °C": "no growth of RuAl, with solid Al2O3 favoured", "75 to 175 °C": "no growth of RuAl, with solid Al2O3 favoured; the co-reactant by itself, from the clean face, goes on depositing its own metal", "200 °C": "the cycles deposit an excess of the co-reactant's metal, off the film's composition, with solid Al2O3 favoured; the co-reactant by itself, from the clean face, goes on depositing its own metal", "225 °C": "the cycles deposit an excess of the co-reactant's metal, off the film's composition, with solid Al2O3 favoured; a dose converts or removes nearly all of the main solid within reach, so the amounts may depend on that assumed depth; the co-reactant by itself, from the clean face, goes on depositing its own metal", "250 to 650 °C": "no growth of RuAl, with solid Al2O3 favoured; the co-reactant by itself, from the clean face, goes on depositing its own metal"}, "°C": [100, 150, 200, 250, 300, 350, 400], "Ru in a cycle": [0, 0, 4.6, 0, 0, 0, 0], "Al in a cycle": [0, 0, 400, 0, 0, 0, 0], "Ru from the precursor alone": [0.013, 0, 0.019, 0, 0, 0, 0], "atoms from Al(CH3CH(CH2)CH3)3 alone, in one dose after a long exposure of the clean face": [2.9, 95, 2000, 23000, 180000, 690000, 1400000], "earlier_cycles_that_did_grow_where_the_last_doesn't,_if_ten_or_more": {"150 °C": 11}, "at_175_°C_where_the_cycles_give_no_growth": {"left_on_each_nm2": {"O*": 23, "AlO*": 5.5, "Al*": 4.8, "H*": 0.23}, "most_limiting_step": "None was found within a few cycles, but making OH* + H* → H2O* ten times faster both ways helps later. Over the last 20 of 200 more cycles the mean growth is 4.4e-06 with that haste, and 2.4e-06 without. No other step was followed so long."}}, "optB88-vdW": {"outcomes": {"50 °C": "no growth of RuAl, with solid Al2O3 favoured", "75 to 650 °C": "no growth of RuAl, with solid Al2O3 favoured; the co-reactant by itself, from the clean face, goes on depositing its own metal"}, "°C": [100, 150, 200, 250, 300, 350, 400], "Ru in a cycle": [0.0077, 0, 0, 0, 0, 0, 0], "Al in a cycle": [0, 0, 0, 0, -0.017, 0, 0], "Ru from the precursor alone": [0, 0.013, 0, 0, 0, 0.016, 0], "atoms from Al(CH3CH(CH2)CH3)3 alone, in one dose after a long exposure of the clean face": [11, 340, 5900, 59000, 410000, 2100000, 7200000], "still_changing_in_the_last_cycle": "325 °C", "at_400_°C_where_the_cycles_give_no_growth": {"left_on_each_nm2": {"O*": 23, "AlO*": 5.5}, "most_limiting_step": "The face is still slowly filling with O, of which the doses remove less than they bring."}}, "RPBE": {"outcomes": {"50 to 650 °C": "no growth of RuAl, with solid Al2O3 favoured"}, "°C": [100, 150, 200, 250, 300, 350, 400], "Ru in a cycle": [0, 0, 0, 0, 0, 0, 0], "Al in a cycle": [0, 0, 0, 0, -0.022, 0, 0], "Ru from the precursor alone": [0, 0, 0, 0, 0, 0, 0], "still_changing_in_the_last_cycle": "325 °C", "where_the_film_loses_almost_only_Al,_which_can't_last": "300 °C", "at_400_°C_where_the_cycles_give_no_growth": {"left_on_each_nm2": {"O*": 23, "AlO*": 5.5}}}, "rev-vdW-DF2, if every adsorbate crowds every other": {"50 to 75 °C": "no growth of RuAl, with solid Al2O3 favoured", "100 to 650 °C": "no growth of RuAl, with solid Al2O3 favoured; the co-reactant by itself, from the clean face, goes on depositing its own metal"}}, "one_simulated_cycle": {"about": "Cycle 100 of rev-vdW-DF2's simulation at 400 °C, on each nm². Only the largest amounts are given.", "doses": [{"dose": "RuO4", "gases_given_off_less_taken_up": {}, "left_after_its_purge": {"O*": 23, "AlO*": 5.5}, "change_in_solids": {}}, {"dose": "Al(CH3CH(CH2)CH3)3", "gases_given_off_less_taken_up": {}, "left_after_its_purge": {"O*": 23, "AlO*": 5.5}, "change_in_solids": {}}]}, "simulated_window_up_to_400_°C": {"rev-vdW-DF2": "none", "r²SCAN+rVV10": "none", "optB88-vdW": "none", "RPBE": "none", "agreement": "No functional has one.", "rev-vdW-DF2, if every adsorbate crowds every other": "none"}}